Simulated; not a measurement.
{"formula": "Ta2MnRh9", "space_group": "P4/mmm", "property": "magnetic ground state among collinear orders", "method": {"name": "r²SCAN", "program": "dft", "known_error": "On metals of V to Ni other than oxides and halides in our tests, it told rightly whether a magnet has a net moment or is an antiferromagnet in 82 of 96, made strong magnets' net moments 14% too large on average, and gave moments to 13 of 22 that have no magnetic order. Its competing phases and elements may have used any of our builds. Put on one zero, their energies agreed within 0.13 meV per atom in nine of ten, but about one magnetic run in fifty ended in another state."}, "notes": ["The moments are spins alone, and a site's is that within a sphere whose radius is about 0.4 of its atom's shortest bond.", "A label such as Rh1 counts that element's sites, in the structure's order.", "The values with spin–orbit coupling rest on a further run, with no atom moved and the spins started along c. All the others leave it out.", "The polarisation is averaged over about 0.1 eV.", "Moments that are too large can reverse the polarisation's sign, as they do in iron.", "In our tests r²SCAN made most magnetic metals' net moments too large, a few by over half. A weak moment can be several times too large, and even a large one may not be real."], "caution": "Some of these results are doubtful; see the notes after them.", "structure": {"cell": {"a": 3.851, "c": 11.512}, "sites": [["Ta", "2g", 0, 0, 0.3293], ["Mn", "1a", 0, 0, 0], ["Rh", "1c", 0.5, 0.5, 0], ["Rh", "2e", 0, 0.5, 0.5], ["Rh", "2h", 0.5, 0.5, 0.3332], ["Rh", "4i", 0, 0.5, 0.1661]], "relaxed_in": "r²SCAN", "starting_structure": "a calculated one from the Alexandria database"}, "values": {"magnetic_order": "ferromagnetic", "kind_of_order_is_decided_in_this_method": false, "net_moment_μB_per_formula_unit": 3.29, "magnetisation_T": 0.22, "site_moments_μB": {"Mn": 3.82, "Rh1": -0.12, "Rh2": -0.04, "Rh3": -0.05, "Rh4": -0.03}, "spin_polarisation_at_fermi_level_percent": 23, "with_spin_orbit": {"sizes_of_spin_moments_μB": {"Mn": 3.82}, "net_spin_moment_μB_per_formula_unit": 3.33}, "without_it_on_the_same_k_points": {"sizes_of_spin_moments_μB": {"Mn": 3.83}, "net_spin_moment_μB_per_formula_unit": 3.35}, "list_of_orders": [{"order": "spins opposed in none of the Mn–Mn pairs at 3.85 Å and all at 11.50 Å", "energy_meV_per_magnetic_atom": -6.0}, {"order": "parallel spins", "energy_meV_per_magnetic_atom": 0}, {"order": "spins opposed in 1/4 of the Mn–Mn pairs at 3.85 Å and all at 11.50 Å", "energy_meV_per_magnetic_atom": 10.3}, {"order": "spins opposed in half of the Mn–Mn pairs at 3.85 Å and none at 11.50 Å", "energy_meV_per_magnetic_atom": 45}, {"order": "spins opposed in all of the Mn–Mn pairs at 3.85 Å and all at 11.50 Å", "energy_meV_per_magnetic_atom": 65}]}, "ground_state": {"method": "r²SCAN", "program": "dft", "energy_above_hull_meV_per_atom": 4}, "notes_on_the_results": {"notes": ["By their coarse meshes of k-points, the list's energies can be several meV off.", "The magnetic order is undecided, since the lowest states are too close to rank with confidence. One of them has opposed spins and no net moment, and the values are for another.", "This is the lowest state found from seven collinear starts. The list's distances and energies, per Mn, are from rougher runs with fewer k-points, on the structure relaxed from parallel spins. With the full k-points, and relaxed only where that promised a gain, the best other state lies 1.3 meV per Mn higher. The list leaves out further states, from +49 up."]}}